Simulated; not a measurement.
{"material": "ZrO2 with Si on 6.25% of the cation sites, as a (001) film at +2% biaxial strain", "series": ["Fluorite oxides with 2 Si on cation sites, in a cell of 32 formula units, as a (001) film at +2% strain: the host changes", "ZrO2 with 2 Si on cation sites, in a cell of 32 formula units, as a (001) film: the strain changes", "ZrO2 with 2 X on cation sites, in a cell of 32 formula units, as a (001) film at +2% strain: the element X changes", "ZrO2 with n Si on cation sites, in a cell of 32 formula units, as a (001) film at +2% strain: the number n changes"], "method": "Plane-wave PAW DFT in our DFT code, with static nuclei, in a neutral periodic cell of 32 formula units, Zr30Si2O64. Structures were searched with the learned potential PET-MAD, which also proposed the steps, and relaxed on r²SCAN+rVV10's forces at the k-point (¼, ¼, ¼). Values in r²SCAN, PBEsol and LDA are each relaxed again in that functional, on its own lattice, and HSE06's are single points on the r²SCAN+rVV10 structures. Energies, gaps and charges are taken on four k-points that include Γ, after a search for lower electronic states, which also tries spin in the main method, and in the others if the gap is narrow. A gap is between the last filled and the first empty level there, a defect's included. The smooth cutoff is centred at 570 eV, or 510 eV in HSE06. The film is a bulk cell with no surfaces, whose plane is held at this strain from the same composition's stress-free polar phase (positive is tensile). It can stretch and shear out of that plane. The polar phase's long axis is a, its polar and spacer layers alternate along b, and its polar axis is c. Space groups are those of the pure oxides. Each phase was tested for a plateau by relaxing its atoms further, towards 0.001 eV/Å, and then its cell if they moved, and any fall of over 0.5 meV per formula unit was kept. The cations are in one fixed quasi-random arrangement. Coordinations are Hoppe's effective ones, with their weighted bond lengths. The search for the tetragonal phase leans against forms in which Hf and Zr lose their eighth bond, and of two searches for a sevenfold phase, one that keeps it whole is preferred to one that half collapses. Each rival phase is clamped to the same plane, in the lowest of the orientations that fit it best. The polar phase has the film's named orientation, and is listed again in its own lowest one, which is the fair match for its rivals. Lattices are in the first one's axes. The orientations that are tried follow the pure phase's shape and symmetry, so with dopants or vacancies an untried one can lie lower. The other methods keep the main one's orientations, which needn't be their lowest, as the functionals differ in how far they favour a denser one. A phase that wasn't found may last in an orientation that fits less well. Two cells' levels are lined up by the mean electrostatic potential at their O atoms. There is no vibrational, surface or interface energy.", "known_errors": ["The checks against measurements give mean differences, for r²SCAN+rVV10 unless another method is named. Our marks were set beforehand. A value's is in brackets, and changes between compositions or stresses have to be within 50% of their size, with 80% going the right way.", "The polar phase's lattice constants, against measured ones of HfO2 with Ce, Y or Zr and of ZrO2: 0.6% off on 16 values (mark 1%). This met our marks.", "The HSE06 gap, against a film of Hf0.5Zr0.5O2: 6% too high on 1 value (mark 10%). This met our marks.", "The tetragonal phase's energy over the monoclinic's at 0 K, against the heats of that change in hot HfO2 and ZrO2: 28% too high on 2 values (mark 30%); the change is 98% off. This missed our marks.", "Whether the dopants with which one lab found a high remanent polarisation (Y, La, Sr, Ba, Nd, Sm and Er) favour polar over monoclinic HfO2, at 6.25%, more than those with a low one (Al, Ga, In, Mg, Co and Ni): 42 of 42 pairs go the right way. This met our marks. The order within either group wasn't tested.", "Which way HfO2's phases move with more Y, Sr, Ba, Mg or Ce, against experiment: 5 of 6 go the right way. This met our marks. The wrong one is Mg's.", "Other dopants weren't checked, nor the effects of vacancies or strain.", "VASP's r²SCAN+rVV10 differs by 6% on 23 energies (of 36 meV per formula unit on average).", "In undoped crystals, on 33 energies (of 47 meV per formula unit on average), the differences from the RPA are 6% for r²SCAN+rVV10, 33% for r²SCAN, 13% for PBEsol, 35% for LDA and 50% for HSE06.", "A doped cell's stress-free phases are searched twice, the second time harder. So a lower form may remain.", "Another quasi-random arrangement of the dopants changed 84 energies between phases by 24% on average, and 28 meV per formula unit at most."], "doubts": ["Some of these results are doubtful; see the notes after them."], "energy_over_the_monoclinic_phase_meV_per_formula_unit": {"antipolar orthorhombic (Pbca)": {"r²SCAN+rVV10": 89.3, "r²SCAN": 110.0, "PBEsol": 105.4, "LDA": 90.6, "HSE06": 127.3, "methods_agree_on_the_sign": "yes"}, "tetragonal (P4₂/nmc)": {"r²SCAN+rVV10": 18.4, "r²SCAN": 30.1, "PBEsol": 35.1, "LDA": 25.7, "HSE06": 43.2, "methods_agree_on_the_sign": "yes"}, "best-oriented polar": {"r²SCAN+rVV10": 47.3, "r²SCAN": 56.1, "PBEsol": 63.6, "LDA": 57.3, "HSE06": 68.3, "methods_agree_on_the_sign": "yes"}}, "lowest_of_these": {"r²SCAN+rVV10": "monoclinic", "r²SCAN": "monoclinic", "PBEsol": "monoclinic", "LDA": "monoclinic", "HSE06": "monoclinic"}, "phases": {"polar orthorhombic (Pca2₁)": {"search": "PET-MAD relaxed 1 start, of which 0 kept this phase, and r²SCAN+rVV10 refined 1.", "not_found": "In r²SCAN+rVV10 it distorted past our own limits for counting it as that phase, or changed its variant. It ended 0.28 Å rms from the pure polar phase, with 4 atoms over 0.7 Å from its sites, and 34% of the way to the Pbcn phase. That end lies at +51.8 meV per formula unit from the monoclinic phase."}, "monoclinic (P2₁/c)": {"search": "PET-MAD relaxed 18 starts, of which 18 kept this phase, and r²SCAN+rVV10 refined 3.", "r²SCAN+rVV10": {"a_b_c_A": [5.412, 5.15, 5.124], "angles_deg": [90.3, 99.6, 90.0], "volume_per_cation_site_A3": 35.2, "by_element": {"Si": {"coordination": 4.4, "bond_A": 1.719, "bader_charge_e": 3.29}, "Zr": {"coordination": 6.4, "bond_A": 2.133, "bader_charge_e": 2.68}, "O": {"coordination": 3.0, "bond_A": 2.084, "bader_charge_e": -1.36}}, "mean_stress_in_the_plane_GPa": 2.3}, "r²SCAN": {"a_b_c_A": [5.435, 5.161, 5.138], "angles_deg": [90.3, 99.7, 90.0]}, "PBEsol": {"a_b_c_A": [5.396, 5.139, 5.118], "angles_deg": [90.3, 99.9, 90.0]}, "LDA": {"a_b_c_A": [5.342, 5.104, 5.079], "angles_deg": [90.3, 99.9, 90.0]}, "gap_eV": {"r²SCAN+rVV10": 4.31, "r²SCAN": 4.3, "PBEsol": 3.74, "LDA": 3.73, "HSE06": 5.43}}, "antipolar orthorhombic (Pbca)": {"search": "PET-MAD relaxed 17 starts, of which 17 kept this phase, and r²SCAN+rVV10 refined 1.", "r²SCAN+rVV10": {"a_b_c_A": [5.412, 5.15, 4.935], "volume_per_cation_site_A3": 34.39, "by_element": {"Si": {"coordination": 3.9, "bond_A": 1.675, "bader_charge_e": 3.27}, "Zr": {"coordination": 6.6, "bond_A": 2.158, "bader_charge_e": 2.69}, "O": {"coordination": 3.1, "bond_A": 2.094, "bader_charge_e": -1.36}}, "mean_stress_in_the_plane_GPa": 7.3}, "r²SCAN": {"a_b_c_A": [5.435, 5.161, 4.949]}, "PBEsol": {"a_b_c_A": [5.396, 5.139, 4.925]}, "LDA": {"a_b_c_A": [5.342, 5.104, 4.886]}, "gap_eV": {"r²SCAN+rVV10": 4.02, "r²SCAN": 4.02, "PBEsol": 3.5, "LDA": 3.5, "HSE06": 5.14}}, "tetragonal (P4₂/nmc)": {"search": "PET-MAD relaxed 25 starts, of which 23 kept this phase, and r²SCAN+rVV10 refined 2.", "r²SCAN+rVV10": {"a_b_c_A": [5.412, 5.15, 5.014], "angles_deg": [89.9, 84.7, 90.0], "volume_per_cation_site_A3": 34.79, "by_element": {"Si": {"coordination": 4.0, "bond_A": 1.674, "bader_charge_e": 3.31}, "Zr": {"coordination": 6.1, "bond_A": 2.135, "bader_charge_e": 2.69}, "O": {"coordination": 2.8, "bond_A": 2.077, "bader_charge_e": -1.36}}, "mean_stress_in_the_plane_GPa": 6.1, "rms_shift_from_the_pure_phase_A": 0.3, "share_of_Hf_and_Zr_with_eight_bonds_of_those_that_vacancies_allow": 0.1}, "r²SCAN": {"a_b_c_A": [5.435, 5.161, 5.038], "angles_deg": [89.9, 84.0, 90.0]}, "PBEsol": {"a_b_c_A": [5.396, 5.139, 5.017], "angles_deg": [89.9, 83.7, 90.0]}, "LDA": {"a_b_c_A": [5.342, 5.104, 4.966], "angles_deg": [89.9, 84.4, 90.0]}, "gap_eV": {"r²SCAN+rVV10": 4.47, "r²SCAN": 4.43, "PBEsol": 3.89, "LDA": 3.93, "HSE06": 5.62}}, "best-oriented polar": {"search": "PET-MAD relaxed 18 starts, of which 17 kept this phase, and r²SCAN+rVV10 refined 3.", "r²SCAN+rVV10": {"a_b_c_A": [5.412, 5.15, 4.995], "angles_deg": [89.7, 90.6, 90.0], "volume_per_cation_site_A3": 34.8, "by_element": {"Si": {"coordination": 4.5, "bond_A": 1.719, "bader_charge_e": 3.3}, "Zr": {"coordination": 6.2, "bond_A": 2.132, "bader_charge_e": 2.69}, "O": {"coordination": 2.9, "bond_A": 2.083, "bader_charge_e": -1.36}}, "mean_stress_in_the_plane_GPa": 5.2}, "r²SCAN": {"a_b_c_A": [5.435, 5.161, 5.015], "angles_deg": [89.5, 90.7, 90.0]}, "PBEsol": {"a_b_c_A": [5.396, 5.139, 4.979], "angles_deg": [89.8, 90.4, 90.0]}, "LDA": {"a_b_c_A": [5.342, 5.104, 4.936], "angles_deg": [90.0, 90.4, 90.0]}, "gap_eV": {"r²SCAN+rVV10": 4.37, "r²SCAN": 4.44, "PBEsol": 3.79, "LDA": 3.76, "HSE06": 5.5}}, "non-polar orthorhombic (Pbcn)": {"not_found": "It wasn't found without stress, so it wasn't tried as a film."}}, "r²SCAN+rVV10_structure_of_the_polar_start's_end": {"cell_A": [[10.824, 0.0, 0.0], [0.0, 10.299, 0.0], [-0.316, 0.052, 10.007]], "fractional_positions": {"Si": "0.0527 0.9531 0.9707; 0.2254 0.4837 0.2587", "Zr": "0.0107 0.0158 0.5097; 0.9828 0.2410 0.2451; 0.9833 0.2440 0.7703; 0.0253 0.5103 0.0131; 0.0082 0.5081 0.4910; 0.9886 0.7780 0.2663; 0.9852 0.7385 0.7433; 0.2322 0.0147 0.2454; 0.2414 0.9955 0.7503; 0.2680 0.2547 0.0144; 0.2597 0.2424 0.5033; 0.2265 0.5036 0.7453; 0.2813 0.7249 0.0048; 0.2533 0.7301 0.4792; 0.5039 0.0099 0.9971; 0.5100 0.0107 0.5023; 0.4867 0.2514 0.2553; 0.4795 0.2519 0.7560; 0.5290 0.5136 0.9966; 0.5064 0.5039 0.4951; 0.4894 0.7635 0.2584; 0.4799 0.7410 0.7393; 0.7334 0.0186 0.2441; 0.7318 0.0033 0.7587; 0.7612 0.2473 0.0034; 0.7652 0.2406 0.5090; 0.7372 0.4972 0.2643; 0.7353 0.5121 0.7476; 0.7778 0.7485 0.0039; 0.7560 0.7467 0.4968", "O": "0.1484 0.1638 0.1396; 0.1063 0.1416 0.3843; 0.1462 0.1359 0.6376; 0.0750 0.0921 0.8915; 0.0803 0.4115 0.1887; 0.1852 0.4099 0.4107; 0.0678 0.3983 0.6595; 0.1697 0.3863 0.9074; 0.1981 0.5920 0.1267; 0.0988 0.6397 0.3663; 0.1337 0.6391 0.6198; 0.1139 0.6348 0.8778; 0.0667 0.9230 0.1332; 0.1514 0.8880 0.3861; 0.0718 0.8986 0.6668; 0.1801 0.8826 0.9171; 0.3912 0.1210 0.1315; 0.3524 0.1057 0.3815; 0.3917 0.1105 0.6322; 0.3407 0.1173 0.8828; 0.3185 0.3701 0.1880; 0.4297 0.3340 0.4342; 0.3164 0.3475 0.6735; 0.4312 0.3480 0.9333; 0.4390 0.6498 0.1040; 0.3356 0.5903 0.3472; 0.3821 0.6102 0.6075; 0.3641 0.6020 0.8655; 0.3187 0.8568 0.1635; 0.4118 0.8436 0.4220; 0.3127 0.8426 0.6557; 0.4218 0.8548 0.9019; 0.6331 0.1500 0.1231; 0.6067 0.1383 0.3743; 0.6418 0.1350 0.6236; 0.5918 0.1333 0.8717; 0.5721 0.4068 0.1756; 0.6723 0.3997 0.4298; 0.5644 0.4089 0.6747; 0.6796 0.4078 0.9154; 0.6823 0.6217 0.1148; 0.5997 0.6343 0.3672; 0.6347 0.6389 0.6171; 0.6121 0.6485 0.8682; 0.5696 0.9115 0.1659; 0.6606 0.8971 0.4119; 0.5671 0.9009 0.6684; 0.6809 0.9090 0.9303; 0.8747 0.1226 0.1298; 0.8575 0.1131 0.3799; 0.8958 0.1156 0.6295; 0.8320 0.1399 0.8601; 0.8326 0.3662 0.1625; 0.9195 0.3532 0.4125; 0.8212 0.3502 0.6742; 0.9334 0.3520 0.9306; 0.9417 0.6549 0.1129; 0.8547 0.6238 0.3663; 0.8871 0.6096 0.6183; 0.8629 0.6180 0.8722; 0.8192 0.8547 0.1797; 0.9150 0.8580 0.4334; 0.8156 0.8425 0.6751; 0.9375 0.8663 0.9113"}}, "notes_on_the_results": {"doubts": ["The cell that is listed as tetragonal is so only on average. It has distorted with the cell's own period, and only 10% of the Hf and Zr that could have eight bonds keep them. An undistorted tetragonal phase would lie higher.", "The cell that is listed as the best-oriented polar phase is strongly distorted, and lies 30% of the way to the tetragonal phase."]}, "run_times": ["one phase's search with PET-MAD, and its r²SCAN+rVV10 relaxations in our DFT code, 10 runs (96 atoms): 186 to 573 s each on 4 vCPUs (AMD EPYC).", "tighter r²SCAN+rVV10 relaxations of the phases in our DFT code, 5 runs (96 atoms): 70 to 234 s each on 8 vCPUs (AMD EPYC, Intel Xeon).", "one phase's r²SCAN+rVV10 relaxations in our DFT code as a clamped film, with starts and steps from PET-MAD, 5 runs (96 atoms): 108 to 348 s each on 8 vCPUs (AMD EPYC, Intel Xeon).", "r²SCAN+rVV10 single points in our DFT code, with a search for lower electronic states and Bader charges (96 atoms): 1,467 s on 8 vCPUs (Intel Xeon).", "the phases, bands and saddle relaxed again in r²SCAN, in our DFT code, with steps from PET-MAD (96 atoms): 264 s on 8 vCPUs (Intel Xeon).", "tighter r²SCAN relaxations of the phases in our DFT code (96 atoms): 242 s on 8 vCPUs (Intel Xeon).", "r²SCAN single points in our DFT code, with a search for lower electronic states (96 atoms): 291 s on 8 vCPUs (AMD EPYC).", "the phases, bands and saddle relaxed again in PBEsol, in our DFT code, with steps from PET-MAD (96 atoms): 210 s on 8 vCPUs (Intel Xeon).", "tighter PBEsol relaxations of the phases in our DFT code (96 atoms): 182 s on 8 vCPUs (Intel Xeon).", "PBEsol single points in our DFT code, with a search for lower electronic states (96 atoms): 104 s on 8 vCPUs (Intel Xeon).", "the phases, bands and saddle relaxed again in LDA, in our DFT code, with steps from PET-MAD (96 atoms): 187 s on 8 vCPUs (Intel Xeon).", "tighter LDA relaxations of the phases in our DFT code (96 atoms): 134 s on 8 vCPUs (Intel Xeon).", "LDA single points in our DFT code, with a search for lower electronic states (96 atoms): 59 s on 8 vCPUs (Intel Xeon).", "HSE06 single points in our DFT code, with a search for lower electronic states (96 atoms): 982 s on 16 vCPUs (Intel Xeon)."]}